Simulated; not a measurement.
{"fragment": "CHCO", "formula": "C2HO", "face": "Ru(10-11)", "about": "Part of a network of reactions for the thermal atomic layer deposition of Ru on itself. The slab was cut from the crystal at rev-vdW-DF2's lattice (a = 2.711, c = 4.276 Å), and is 6.5 Å thick, with its lowest 50% of atoms held. In rev-vdW-DF2 its surface energy is 10% above that of the lowest face that was tried, (0001). In rev-vdW-DF2's tests of this slab with Cl, CO and an adatom, a finer k-mesh than the energies' moved an energy of adsorption by up to 0.02 eV (1.0%), a wider cell (where the site was the same) by 0.008 eV (0.4%), and more held layers by 0.09 eV (4.8%), where the percentages are of those energies' mean size.", "method": "Plane-wave PAW DFT. rev-vdW-DF2 made the structures and vibrations, from starts that learned potentials proposed, and r²SCAN+rVV10, optB88-vdW and RPBE are single points on those structures. optB88-vdW is close kin to rev-vdW-DF2, so their agreement shows little, and RPBE has no dispersion, so it binds large fragments too weakly. A star marks what is adsorbed. Each fragment is alone in its cell on a clean face, where a film that grows is crowded and rough. Energies are electronic, with no zero-point energy unless they say so. The slab is Ru56, with its lowest 28 atoms held, in a cell of 0.93 nm² by 22.5 Å, with a dipole correction. Its k-mesh is 2×2 shifted for structures and 3×3 for energies, which are extrapolated from a Gaussian smearing of 0.2 eV. Each energy had a search for lower electronic states. rev-vdW-DF2's also tested for a magnet, and the other methods have spin only where it found one. Free molecules and solids were relaxed in rev-vdW-DF2 too, in cells and meshes of their own, and each method has one cutoff for them and the slab. Atoms count as bonded within 1.22 times the sum of their covalent radii plus 0.1 Å, and hollows of different stacking aren't told apart. Wavenumbers are with the slab held still, so by the reduced mass the stretch of a bond to one of its atoms is too low, by up to about half where that atom is much the lighter.", "search": "The learned potential PET-MAD relaxed 112 starts, which were made by docking it at random sites. It then tried 64 changes to the lowest. Another learned potential relaxed 144 more starts. DFT relaxed 5 of the proposed structures.", "known_errors": ["Against 9 binding energies of H, O and small molecules on Ru, Rh and Ir, derived from measurements, the mean absolute error was 0.33 eV (29% of the mean size) in rev-vdW-DF2, 0.49 (43%) in r²SCAN+rVV10, 0.33 (29%) in optB88-vdW and 0.29 (25%) in RPBE. In rev-vdW-DF2, all of them were too strong. RPBE's error is mostly that of NH₃ and two alkanes, which it binds too weakly or not at all. In rev-vdW-DF2, 7 differences between them of over 0.2 eV (0.61 on average) were 25% off, and 100% had the right sign. So rev-vdW-DF2 missed our pass mark (0.2 eV and 25%, with differences under 50% off and 85% right in sign). Trends between faces are barely tested. No measured case had a halogen, a precursor or a large ligand, or was on Mo or a compound.", "A random 75 early fragments were searched again, about three times as hard and from another seed. In rev-vdW-DF2 that found a state over 0.1 eV lower (3% of a mean formation energy) in 6 of them, by at most 0.8 eV. The larger ones among them had had about 50 to 65 starts on PET-MAD, where later ones have 112."], "first_starts_that_became_something_else_on_PET-MAD": {"CH* + CO*": 3}, "formation_energy_eV": {"reaction": "2 CH4(g) + H2O(g) → CHCO* + 4.5 H2(g)", "rev-vdW-DF2": 1.72, "r²SCAN+rVV10": 1.87, "optB88-vdW": 1.82, "RPBE": 2.85, "range": "1.13 eV, 55% of their mean size (0.15 eV without RPBE)", "signs": "agree"}, "in_rev-vdW-DF2": {"bonded": "C to 3 Ru; C to 2 Ru; O to 2 Ru", "bonds_to_the_slab_Å": {"C1–Ru(s)": [2.14, 2.27, 2.31], "C3–Ru(s)": [2.04, 2.06], "O4–Ru(s)": [2.17, 2.18]}, "own_bonds_Å": {"C1–H2": 1.1, "C1–C3": 1.4, "C3–O4": 1.34}, "bader_charge_e": -0.94, "bader_charges_e": {"C1": -0.33, "H2": 0.1, "C3": 0.3, "O4": -1.01}, "work_function_eV": {"clean": 5.2, "with_it": 5.0}, "d_band_centre_of_the_bonded_atoms_when_clean_eV": -1.38, "largest_move_of_a_slab_atom_Å": 0.11, "wavenumbers_cm-1": "154 225 287 330 416 421 576 747 850 968 1343 2992", "poses_and_their_eV_above_it_on_the_structures_mesh": [["C to 3 Ru; C to 2 Ru; O to 2 Ru", 0.0], ["C to 2 Ru (×2); O to 2 Ru", 0.15], ["C to 2 Ru (×2); O to 1 Ru", 0.18], ["C to 3 Ru (×2); O to 1 Ru", 0.29], ["C to 2 Ru (×2); O to 1 Ru", 0.33]], "structure_Å": "C1 0.00 0.00 1.48; H2 0.34 0.03 2.53; C3 -1.35 -0.04 1.08; O4 -2.60 -0.03 1.55; Ru(s) -0.62 1.36 -0.24; Ru(s) -0.62 -1.43 -0.23; Ru(s) 1.61 -0.04 0.06; Ru(s) -3.31 1.39 0.08; Ru(s) -3.32 -1.46 0.07"}, "run_times": ["a search for a fragment's poses with the learned potential PET-MAD (60 atoms): 244 s on 16 vCPUs (AMD EPYC).", "relaxations with a learned potential, and not DFT (60 atoms): 13 s on one shared H100.", "rev-vdW-DF2 relaxation of a slab, 6 runs (56 to 60 atoms): 27 to 236 s each on 16 vCPUs (AMD EPYC, Intel Xeon).", "rev-vdW-DF2 single point on a slab, with a search for lower electronic states, 3 runs (56 to 60 atoms): 19 to 222 s each on 16 vCPUs (AMD EPYC).", "r²SCAN+rVV10 single point on a slab, with a search for lower electronic states, 2 runs (56 to 60 atoms): 134 to 162 s each on 16 vCPUs (AMD EPYC, Intel Xeon).", "optB88-vdW single point on a slab, with a search for lower electronic states, 2 runs (56 to 60 atoms): 45 to 100 s each on 16 vCPUs (AMD EPYC, Intel Xeon).", "RPBE single point on a slab, with a search for lower electronic states, 2 runs (56 to 60 atoms): 65 to 120 s each on 16 vCPUs (Intel Xeon).", "rev-vdW-DF2 force constants of an adsorbate by finite differences in the DFT code (60 atoms): 687 s on 16 vCPUs (Intel Xeon)."]}